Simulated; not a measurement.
{"material": "CoAl(110) on HfO₂(101) (tetragonal zirconia structure)", "family": "metal films on oxides and halides", "design": {"metal": "CoAl(110)", "substrate": "t-HfO2(101)"}, "interface": "CoAl(110) on HfO₂(101) (tetragonal zirconia structure)", "metal_structure": "caesium chloride", "model": "A clean film on a clean face, at 0 K. It is strained to a common cell with at least six of its atoms to a layer, and never to a smaller one or a multiple of that, even where the two lattices match, so it usually meets the face at many different sites. The work of adhesion is the work to part them, or twice the metal's surface energy if that is less. The contact angle follows from it by the Young–Dupré equation.", "method": "r²SCAN+rVV10 with PAW at 450 eV, in the DFT code. The learned potential PET-MAD searched for the face's reconstruction and the film's placing, and DFT relaxed the lowest that it found, with the ceramic's lower half held and the film's outer layers rigid. There is no dipole correction. Each material's crystal and surface energy, and an insulator's band edges, were calculated once beforehand, and aren't among this design's timed runs.", "check_against_measurements": {"summary": "The work of adhesion was compared with published wetting, mostly read at second hand (Harding 1970, Ogino 1973, Li 1992, Gladkikh 2015, and others). Nearly all is of liquid drops, whose works were divided by 0.78, the median ratio of the liquids' measured tensions to the calculated surface energies. On 46 pairs, changes were 0.73 J/m² off, against 0.84 for predicting none, but changes of substrate alone were no better than predicting none, and Fe, Co and Ni on silica came out about 1 J/m² too low. So the least change is supported only for a change of metal. A single contact angle, fitted to all pairs, does better, at 0.60. Pairs that reacted in the laboratory were left out, though some are allowed here, such as Ti on MgO. The angle was not scored, and the height and the barrier are unchecked. Three pairs that were found later, on Y₂O₃ and BaTiO₃, were missed by 0.4 to 0.6 J/m², and leave those figures nearly as they are. Only 16 of the listed crystals were compared, so the rest are unchecked, as are films of Sb, Bi and compounds.", "properties": {"work of adhesion": {"bar": "missed, with an error in a change of 0.73 J/m² where at most 0.45 was allowed, and 73% of signs right where 80% were needed", "least_change_taken_as_resolved": "0.8 J/m²"}}, "failed": {"a work of adhesion's change between two substrates": "an error in a change of 0.68 J/m², against a bar of 0.45 and 0.60 for predicting no change"}}, "warnings": ["The film is perfectly ordered, and none of its elements is let gather at a face. Its contact angle is only formal."], "work_of_adhesion_J_per_m2": 1.33, "work_to_part_J_per_m2": 1.33, "work_to_part_before_sides_relax_J_per_m2": 2.25, "work_to_part_by_PET_MAD_J_per_m2": 0.98, "given_back_as_sides_relax_J_per_m2": {"film": 0.29, "ceramic": 0.63}, "contact_angle_degrees": 120, "metal_surface_energy_J_per_m2": 2.67, "ceramic_surface_energy_mean_of_both_faces_J_per_m2": 1.57, "first_layer_above_highest_ceramic_atom_angstrom": 1.46, "first_layer_to_nearest_ceramic_atom": {"Al–O": {"least_angstrom": 1.87, "mean_angstrom": 2.21, "film_atoms": 8, "film_atoms_near_the_least": 6, "near_means_within_angstrom": 0.35}, "Al–Hf": {"least_angstrom": 2.87, "mean_angstrom": 3.03, "film_atoms": 8, "film_atoms_near_the_least": 8, "near_means_within_angstrom": 0.35}, "Co–O": {"least_angstrom": 2.0, "mean_angstrom": 2.26, "film_atoms": 8, "film_atoms_near_the_least": 6, "near_means_within_angstrom": 0.35}, "Co–Hf": {"least_angstrom": 2.66, "mean_angstrom": 2.98, "film_atoms": 8, "film_atoms_near_the_least": 5, "near_means_within_angstrom": 0.35}}, "in_the_top_angstrom_of_a_cell_of_the_bare_face": "2 O and 2 Hf", "area_angstrom2": 89.7, "film_principal_strains": [0.0328, -0.0329], "angle_as_laid_between_film_shortest_in_plane_bond_and_face_shortest_repeat_degrees": 41.4, "k_mesh": [3, 3, 1], "electron_barrier_with_HSE06_edges_eV": 2.16, "ceramic_HSE06_gap_on_its_mesh_eV": 6.36, "barrier_range_over_the_middle_atoms_eV": 0.61, "barrier_definition": "The bulk's HSE06 conduction edge, lined up on the electrostatic potential at the slab's middle atoms, less the slab's r²SCAN+rVV10 Fermi level. The range is the span of those atoms' line-ups. That span is between single sites of a thin, relaxed slab, and isn't the mean's error. In 173 test designs the innermost atoms alone moved the mean by at most about 0.25 eV.", "bulk_HSE06_and_r2SCAN_edges_seconds_on_16_CPUs": 11, "crystals": ["CoAl is indexed in Pm-3m, with a = 2.818 Å, as DFT relaxed it. It started from the Materials Project's entry mp-284, which PET-MAD relaxed first."], "structure_relaxed_by_PET_MAD": {"cell_angstrom": [[-6.285, 7.137, 0.0], [-6.285, -7.137, 0.0], [0.0, 0.0, 26.471]], "elements": ["O", "O", "O", "O", "O", "O", "O", "O", "Hf", "Hf", "Hf", "Hf", "Hf", "Hf", "Hf", "Hf", "O", "O", "O", "O", "O", "O", "O", "O", "O", "O", "O", "O", "O", "O", "O", "O", "Hf", "Hf", "Hf", "Hf", "Hf", "Hf", "Hf", "Hf", "O", "O", "O", "O", "O", "O", "O", "O", "O", "O", "O", "O", "O", "O", "O", "O", "Hf", "Hf", "Hf", "Hf", "Hf", "Hf", "Hf", "Hf", "O", "O", "O", "O", "O", "O", "O", "O", "Al", "Al", "Al", "Al", "Al", "Al", "Al", "Al", "Co", "Co", "Co", "Co", "Co", "Co", "Co", "Co", "Al", "Al", "Al", "Al", "Al", "Al", "Al", "Al", "Co", "Co", "Co", "Co", "Co", "Co", "Co", "Co", "Al", "Al", "Al", "Al", "Al", "Al", "Al", "Al", "Co", "Co", "Co", "Co", "Co", "Co", "Co", "Co", "Al", "Al", "Al", "Al", "Al", "Al", "Al", "Al", "Co", "Co", "Co", "Co", "Co", "Co", "Co", "Co"], "positions_angstrom": [[-7.322, -1.971, 5.5], [-7.322, -5.54, 5.5], [-7.322, 1.598, 5.5], [-7.322, 5.166, 5.5], [-4.501, 3.524, 5.749], [-4.501, -0.045, 5.749], [-10.786, -0.045, 5.749], [-4.501, -3.613, 5.749], [-8.534, -3.506, 6.448], [-2.248, 0.063, 6.448], [-8.534, 0.063, 6.448], [-8.534, 3.631, 6.448], [-5.469, 5.288, 6.359], [-5.469, 1.719, 6.359], [-5.469, -5.418, 6.359], [-5.469, -1.849, 6.359], [-9.366, -1.778, 7.045], [-3.081, 1.79, 7.045], [-9.366, 1.79, 7.045], [-3.081, -1.778, 7.045], [-6.664, -3.693, 7.266], [-0.379, -0.125, 7.266], [-6.664, -0.125, 7.266], [-6.664, 3.444, 7.266], [-5.237, 5.236, 8.417], [-5.237, 1.667, 8.417], [-5.237, -5.47, 8.417], [-5.237, -1.901, 8.417], [-8.788, -3.569, 8.719], [-2.503, 0.0, 8.719], [-8.788, 0.0, 8.719], [-8.788, 3.569, 8.719], [-6.492, -3.569, 9.303], [-0.207, -0.0, 9.303], [-6.492, 0.0, 9.303], [-6.492, 3.569, 9.303], [-9.635, -1.784, 9.303], [-3.35, 1.784, 9.303], [-9.635, 1.784, 9.303], [-3.35, -1.784, 9.303], [-7.27, -1.836, 10.01], [-7.405, -5.383, 9.958], [-7.401, 1.759, 9.922], [-7.258, 5.294, 10.029], [-4.575, 3.586, 10.244], [-4.691, -0.086, 10.188], [-10.958, -0.079, 10.145], [-4.555, -3.554, 10.218], [-9.295, -1.392, 11.401], [-3.297, 1.669, 11.381], [-9.595, 1.671, 11.392], [-2.981, -1.371, 11.372], [-6.652, -3.756, 11.69], [-0.419, 0.009, 11.765], [-6.755, 0.017, 11.842], [-6.683, 3.352, 11.727], [-4.559, 3.346, 12.316], [-4.401, -0.09, 12.248], [-10.775, -0.108, 12.181], [-4.534, -3.795, 12.267], [-7.489, -1.92, 12.313], [-7.705, -5.422, 12.204], [-7.765, 1.68, 12.358], [-7.503, 5.172, 12.223], [-5.306, 5.215, 12.732], [-5.232, 1.649, 13.21], [-5.172, -5.521, 13.251], [-5.282, -1.923, 12.651], [-8.891, -3.472, 12.85], [-2.684, 0.411, 13.46], [-9.122, 0.347, 13.494], [-8.9, 3.702, 12.857], [-10.755, 2.315, 15.03], [-8.357, 8.534, 15.032], [-7.582, 5.887, 15.102], [-11.543, 5.042, 14.726], [-15.364, 4.026, 14.759], [-12.296, 7.656, 14.948], [-16.144, 6.71, 15.038], [-13.076, 10.333, 15.052], [-9.142, 4.04, 14.818], [-13.068, 3.191, 15.114], [-12.317, 0.578, 15.009], [-9.977, 6.796, 15.072], [-13.812, 5.81, 15.112], [-10.748, 9.449, 15.063], [-14.543, 8.499, 15.011], [-11.567, 12.168, 14.768], [-8.749, 2.76, 16.946], [-12.657, 1.86, 17.01], [-5.58, 6.318, 16.944], [-9.526, 5.416, 16.951], [-13.442, 4.522, 17.006], [-10.328, 8.111, 17.009], [-14.23, 7.201, 17.014], [-11.114, 10.807, 16.944], [-11.078, 3.666, 16.986], [-8.786, 9.906, 16.982], [-7.937, 7.214, 17.013], [-11.846, 6.301, 16.982], [-15.809, 5.402, 16.982], [-12.696, 8.996, 17.004], [-10.292, 0.961, 16.984], [-7.163, 4.538, 17.016], [-10.699, 2.305, 18.978], [-8.342, 8.55, 18.978], [-7.556, 5.873, 18.978], [-11.484, 4.981, 18.978], [-15.413, 4.089, 18.978], [-12.27, 7.658, 18.978], [-16.198, 6.765, 18.978], [-13.056, 10.334, 18.978], [-9.127, 4.089, 18.978], [-13.056, 3.197, 18.978], [-12.27, 0.52, 18.978], [-9.913, 6.765, 18.978], [-13.841, 5.873, 18.978], [-10.699, 9.442, 18.978], [-14.627, 8.55, 18.978], [-11.484, 12.118, 18.978], [-8.734, 2.751, 20.971], [-12.663, 1.859, 20.971], [-5.592, 6.319, 20.971], [-9.52, 5.427, 20.971], [-13.448, 4.535, 20.971], [-10.306, 8.104, 20.971], [-14.234, 7.212, 20.971], [-11.092, 10.78, 20.971], [-11.092, 3.643, 20.971], [-8.734, 9.888, 20.971], [-7.949, 7.212, 20.971], [-11.877, 6.319, 20.971], [-15.806, 5.427, 20.971], [-12.663, 8.996, 20.971], [-10.306, 0.966, 20.971], [-7.163, 4.535, 20.971]]}, "structure_relaxed_by_DFT": {"cell_angstrom": [[-6.285, 7.137, 0.0], [-6.285, -7.137, 0.0], [0.0, 0.0, 26.471]], "elements": ["O", "O", "O", "O", "O", "O", "O", "O", "Hf", "Hf", "Hf", "Hf", "Hf", "Hf", "Hf", "Hf", "O", "O", "O", "O", "O", "O", "O", "O", "O", "O", "O", "O", "O", "O", "O", "O", "Hf", "Hf", "Hf", "Hf", "Hf", "Hf", "Hf", "Hf", "O", "O", "O", "O", "O", "O", "O", "O", "O", "O", "O", "O", "O", "O", "O", "O", "Hf", "Hf", "Hf", "Hf", "Hf", "Hf", "Hf", "Hf", "O", "O", "O", "O", "O", "O", "O", "O", "Al", "Al", "Al", "Al", "Al", "Al", "Al", "Al", "Co", "Co", "Co", "Co", "Co", "Co", "Co", "Co", "Al", "Al", "Al", "Al", "Al", "Al", "Al", "Al", "Co", "Co", "Co", "Co", "Co", "Co", "Co", "Co", "Al", "Al", "Al", "Al", "Al", "Al", "Al", "Al", "Co", "Co", "Co", "Co", "Co", "Co", "Co", "Co", "Al", "Al", "Al", "Al", "Al", "Al", "Al", "Al", "Co", "Co", "Co", "Co", "Co", "Co", "Co", "Co"], "positions_angstrom": [[-7.322, -1.971, 5.5], [-7.322, -5.54, 5.5], [-7.322, 1.598, 5.5], [-7.322, 5.166, 5.5], [-4.501, 3.524, 5.749], [-4.501, -0.045, 5.749], [-10.786, -0.045, 5.749], [-4.501, -3.613, 5.749], [-8.534, -3.506, 6.448], [-2.248, 0.063, 6.448], [-8.534, 0.063, 6.448], [-8.534, 3.631, 6.448], [-5.469, 5.288, 6.359], [-5.469, 1.719, 6.359], [-5.469, -5.418, 6.359], [-5.469, -1.849, 6.359], [-9.366, -1.778, 7.045], [-3.081, 1.79, 7.045], [-9.366, 1.79, 7.045], [-3.081, -1.778, 7.045], [-6.664, -3.693, 7.266], [-0.379, -0.125, 7.266], [-6.664, -0.125, 7.266], [-6.664, 3.444, 7.266], [-5.237, 5.236, 8.417], [-5.237, 1.667, 8.417], [-5.237, -5.47, 8.417], [-5.237, -1.901, 8.417], [-8.788, -3.569, 8.719], [-2.503, 0.0, 8.719], [-8.788, 0.0, 8.719], [-8.788, 3.569, 8.719], [-6.492, -3.569, 9.303], [-0.207, 0.0, 9.303], [-6.492, 0.0, 9.303], [-6.492, 3.569, 9.303], [-9.635, -1.784, 9.303], [-3.35, 1.784, 9.303], [-9.635, 1.784, 9.303], [-3.35, -1.784, 9.303], [-7.31, -1.84, 9.9], [-7.404, -5.378, 9.908], [-7.417, 1.768, 9.825], [-7.271, 5.292, 9.979], [-4.577, 3.572, 10.219], [-4.681, -0.092, 10.164], [-10.958, -0.086, 10.121], [-4.556, -3.553, 10.199], [-9.28, -1.369, 11.381], [-3.29, 1.669, 11.361], [-9.602, 1.664, 11.365], [-2.952, -1.353, 11.356], [-6.671, -3.746, 11.663], [-0.431, 0.012, 11.712], [-6.801, 0.017, 11.741], [-6.699, 3.324, 11.682], [-4.567, 3.295, 12.3], [-4.378, -0.106, 12.231], [-10.779, -0.124, 12.162], [-4.551, -3.815, 12.24], [-7.49, -1.905, 12.355], [-7.698, -5.417, 12.234], [-7.775, 1.674, 12.37], [-7.485, 5.161, 12.222], [-5.3, 5.18, 12.64], [-5.284, 1.588, 13.178], [-5.205, -5.528, 13.222], [-5.271, -1.929, 12.604], [-8.917, -3.459, 12.809], [-2.72, 0.459, 13.436], [-9.188, 0.399, 13.463], [-8.913, 3.697, 12.794], [-10.752, 2.307, 15.003], [-8.373, 8.537, 15.006], [-7.582, 5.89, 15.056], [-11.536, 5.042, 14.686], [-15.366, 4.011, 14.708], [-12.307, 7.622, 14.89], [-16.125, 6.676, 14.994], [-13.077, 10.312, 15.02], [-9.122, 4.034, 14.753], [-13.074, 3.182, 15.039], [-12.335, 0.582, 14.895], [-9.974, 6.794, 15.012], [-13.805, 5.766, 15.039], [-10.757, 9.437, 15.003], [-14.55, 8.483, 14.968], [-11.594, 12.153, 14.656], [-8.753, 2.744, 16.899], [-12.652, 1.845, 16.941], [-5.58, 6.311, 16.87], [-9.528, 5.407, 16.891], [-13.438, 4.503, 16.952], [-10.331, 8.102, 16.955], [-14.228, 7.169, 16.951], [-11.116, 10.784, 16.889], [-11.078, 3.653, 16.926], [-8.781, 9.899, 16.927], [-7.936, 7.208, 16.957], [-11.849, 6.286, 16.93], [-15.817, 5.378, 16.926], [-12.699, 8.972, 16.946], [-10.29, 0.943, 16.918], [-7.168, 4.526, 16.951], [-10.702, 2.29, 18.92], [-8.345, 8.535, 18.92], [-7.559, 5.858, 18.92], [-11.487, 4.966, 18.92], [-15.416, 4.074, 18.92], [-12.273, 7.643, 18.92], [-16.201, 6.75, 18.92], [-13.059, 10.319, 18.92], [-9.13, 4.074, 18.92], [-13.058, 3.182, 18.92], [-12.273, 0.505, 18.92], [-9.916, 6.75, 18.92], [-13.844, 5.858, 18.92], [-10.702, 9.427, 18.92], [-14.63, 8.535, 18.92], [-11.487, 12.103, 18.92], [-8.737, 2.736, 20.913], [-12.666, 1.844, 20.913], [-5.595, 6.304, 20.913], [-9.523, 5.412, 20.913], [-13.451, 4.52, 20.913], [-10.309, 8.089, 20.913], [-14.237, 7.196, 20.913], [-11.094, 10.765, 20.913], [-11.094, 3.628, 20.913], [-8.737, 9.873, 20.913], [-7.952, 7.196, 20.913], [-11.88, 6.304, 20.913], [-15.808, 5.412, 20.913], [-12.666, 8.981, 20.913], [-10.309, 0.951, 20.913], [-7.166, 4.52, 20.913]]}, "notes_on_the_results": {"warnings": ["The ceramic's top, from which the height is taken, is at its highest O, and 0.37 Å above the bare face's. Of the atoms in its outer 1 Å, 4 of 8 O have risen by 0.32 to 0.37 Å, 2 of 8 Hf have risen by 0.20 to 0.22 Å and 4 of 8 O have sunk by 0.22 to 0.30 Å. The rest have kept their heights within 0.1 Å."]}, "run_times": ["search of a film's placings with PET-MAD (136 atoms): 366 s on 16 vCPUs (AMD EPYC).", "r²SCAN+rVV10 relaxation of a slab, 5 runs (64 to 136 atoms): 26 to 1,000 s each on 16 vCPUs (AMD EPYC, Intel Xeon).", "r²SCAN+rVV10 levels of a slab (136 atoms): 120 s on 16 vCPUs (Intel Xeon)."]}